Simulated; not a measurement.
{"film": "amorphous InGaZnO₄ of low density (5.24 g/cm³)", "defect": "one H in an oxygen vacancy", "method": "Plane-wave PAW DFT in VASP 6.6.1, with the potentials In_d, Ga_d_GW, Zn, O and H, at 450 eV, in a periodic amorphous cell of about 72 metal atoms, made self-consistent at the one k-point (¼, ¼, ¼). Each run begins with a rough one in PBEsol, which in a charged cell gives a BRMIX warning, as it starts from neutral atoms. Every run is a single point at a structure that r²SCAN relaxed in our DFT code, in a cell that a learned potential had quenched. A defect's structure is a minimum from a search about one site. It needn't be the lowest there, nor its charge the stable one. The cell has one defect for about 100 O, and a uniform background cancels any charge. Its O are matched to the perfect film's by the least movement, which also names any vacant site, and a distance from the defect is from the nearest of that site and its H. r²SCAN and LAK are meta-GGAs, and HSE06 is a screened hybrid. A shift is a core electron's binding energy, as XPS sees it, less its element's mean in the perfect cell. An initial-state shift has no hole, and is that of the depth of r²SCAN's 1s level, for the metals too. A shift with the hole comes from the cost in total energy of taking an electron from one atom's O 1s, In 3d, Ga 2p or Zn 2p shell and out of the cell, while the valence electrons relax, without spin, and the atoms and the other core electrons are held. That cost less the 1s level's depth is set against its mean over eight O, or two atoms of that metal, drawn at random from the perfect cell, and the difference is added to the initial-state shift. A defect's cell is aligned with the perfect one on the levels of the half of the atoms that lie furthest from the defect. The atoms described are any hydroxyl's O, the nearest metal to any H on metal and, where electrons are trapped, the nearby metal or pair of metals whose spheres gain most s electrons in r²SCAN. Beside an H, those must also match the metals that hold the electrons in our DFT code. If that leaves no O or no metal, the most changed one is added, which is that within 4 Å whose 1s level the defect moves most, up or down. In, Ga and Zn count as bonded to O within 2.65, 2.35 and 2.5 Å, and to H within 2.45, 2.2 and 2.25, and H to O within 1.3.", "film's_making": "The film is modelled by 8 cubic, periodic and stoichiometric cells of 168 atoms, with no surface and no hydrogen of their own. A learned potential cooled each from a melt, at 10 K/ps from 1,900 to 700 K, in a swollen box that it then released, which left it less dense, with wider voids. r²SCAN relaxed the cells to zero pressure, though a cube keeps a shear stress of about 1 GPa, and aged them: it put a vacancy (neutral, and +2) or a proton at each O, or a hydride beside each metal atom, relaxed, undid that and relaxed again, and kept any form that was over 0.04 eV lower with no O–O or metal–metal bond. A wider search can still find lower ones. A sputtered or ALD film isn't made so, and its structure may differ.", "known_errors": "An initial-state shift can have the wrong sign beside a defect: in our first 450 or so defects, r²SCAN's hole added 0.4 to 1.0 eV at a hydroxyl, and took 0.3 to 1.0 eV from a metal with trapped electrons, 0.2 ± 0.1 from a hydride's metal and 0.1 ± 0.2 from an O beside a vacancy. Beside a charged defect that was alone, with no free carriers, the shifts would be roughly 0.2 eV higher for each positive charge and lower for each negative one, which can be 100% of them, and that isn't added. The few drawn atoms leave the zero of the shifts with a hole unsure by about 0.04 eV, or 8% of a shift of 0.5 eV. In five defects' cells, a cutoff of 600 eV or four k-points moved r²SCAN's shifts by at most 0.01 eV, or 2% of their mean size. Between gases, such shifts were within about 5% of those of PySCF with all electrons, though each metal had only two or three gases. No larger cell was tried, and no second code has repeated a film.", "lab_check": "Against hydroxyls' measured O 1s shifts in eight crystalline hydroxides and oxyhydroxides, r²SCAN's were 14% (0.16 eV) off on average, mostly too small, which passes our bar of 25%. LAK's and HSE06's were 12% off. In amorphous InGaZnO₄, ZnGa₂O₄ and ZnAl₂O₄, seven separations of O 1s from a metal's line, less the same in that metal's own oxide, were 92% (0.23 eV) off in r²SCAN, which misses that bar, though the sources themselves scatter by 0.1 to 0.3 eV. The shifts of metal–metal bonds in GaSe and InSe had the right sign and were 33% too small, but are too few for a test. No shift at a vacancy or a hydride was checked.", "series": "XPS shifts: single H atoms in oxygen vacancies in amorphous InGaZnO₄ of low density (5.24 g/cm³)", "cell": {"name": "cell 6, site 162", "atoms_with_no_defect": "In24 Ga24 Zn24 O96", "side_Å": 13.49, "film's_density_g/cm³": 5.24}, "charge": "−1", "hydrogen_is": "H on metal", "metals_about_the_vacant_site_in_the_perfect_film": "InZn2", "atoms_within_4_Å_of_the_defect_or_described_below,_by_their_numbers_in_this_cell,_xyz_in_Å": "the vacant site: 0.73 -0.37 -0.23; H 167: 0.00 0.00 0.00; Zn 53: -0.90 -1.26 -0.82; In 1: -0.51 1.56 -0.77; O 150: 1.49 2.00 -1.14; Zn 57: 3.50 -0.13 0.06; O 75: -2.54 0.27 -1.18; O 157: -0.72 -0.98 -2.74; O 117: 2.09 -2.82 -1.49; O 89: 3.23 -1.71 1.07; Ga 37: 2.24 -3.09 0.33; O 122: 0.58 2.89 1.43; Ga 33: 2.10 2.67 0.48; Ga 31: -0.91 -3.34 0.20; O 138: -1.93 2.86 -0.01; O 144: 3.42 1.52 0.98; O 101: 0.69 -3.62 1.12; O 134: 3.90 -0.40 -1.81; Ga 24: 3.07 -1.79 -2.72; O 152: -1.17 2.48 -2.64; O 141: 1.94 -1.04 -3.95", "about_this_form": ["A wider search in r²SCAN has since found a lower form at this site and charge.", "Its H is bonded as at charge +1, and metals nearby trap the two further electrons. Except in Ga-rich films with no In, such forms nearly always lie over their site's form at +1 in HSE06, even with the Fermi level at the conduction edge."], "atoms": [{"line": "O 1s of atom 117", "is": "the most changed O within 4 Å", "neighbours_(and_how_many_O_each_metal_has)": "Ga at 1.84 Å (4 O), Ga at 1.88 Å (4 O), In at 2.24 Å (6 O)", "from_the_defect_Å": 3.07, "in_the_perfect_film": "Ga at 1.90 Å (4 O), Ga at 1.95 Å (4 O), Zn at 2.11 Å (4 O), In at 2.27 Å (6 O)", "moved_from_there_Å": 0.1, "initial-state_shift_in_r²SCAN_eV": 0.27, "of_which_the_change_from_the_perfect_film_eV": -0.6, "shift_with_the_hole_eV": {"r²SCAN": 0.34, "LAK": 0.37, "HSE06": 0.35}}, {"line": "Zn 2p of atom 53", "is": "a metal with a share of the trapped electrons", "neighbours": "O at 1.95 and 2.27 Å; H at 1.75 Å; nearest metal Ga at 2.32 Å", "from_the_defect_Å": 1.75, "in_the_perfect_film": "O at 1.89, 1.93, 1.96 and 2.11 Å; nearest metal Ga at 2.93 Å", "moved_from_there_Å": 1.26, "s_electrons_gained_in_r²SCAN": 0.13, "initial-state_shift_in_r²SCAN_eV": 1.13, "of_which_the_change_from_the_perfect_film_eV": 1.07, "shift_with_the_hole_eV": {"r²SCAN": 0.33, "LAK": 0.26, "HSE06": 0.26}}, {"line": "Ga 2p of atom 31", "is": "a metal with a share of the trapped electrons", "neighbours": "O at 1.87, 1.87 and 1.93 Å; nearest metal Zn at 2.32 Å", "from_the_defect_Å": 3.42, "in_the_perfect_film": "O at 1.80, 1.80, 1.82 and 1.92 Å; nearest metal Ga at 2.90 Å", "moved_from_there_Å": 0.75, "s_electrons_gained_in_r²SCAN": 0.09, "initial-state_shift_in_r²SCAN_eV": -0.43, "of_which_the_change_from_the_perfect_film_eV": -0.59, "shift_with_the_hole_eV": {"r²SCAN": -0.8, "LAK": -0.83, "HSE06": -0.85}}], "other_atoms_within_4_Å": {"columns": "the atom (and its neighbours), its distance from the defect in Å, its initial-state shift in r²SCAN, and the change in that from the perfect film, in eV", "rows": ["In 1 (4 O and 1 H, was 5 O) 1.81 0.54 0.41", "O 150 (In2Ga) 2.65 0.23 0.36", "Zn 57 (3 O, was 4 O) 2.79 1.10 1.30", "O 75 (In4Zn, was In4) 2.81 0.47 0.14", "O 157 (InGaZn) 2.96 -0.26 -0.20", "O 89 (GaZn2) 3.12 0.57 0.52", "Ga 37 (4 O) 3.15 -0.08 -0.18", "O 122 (InGaZn) 3.28 0.11 0.23", "Ga 33 (4 O) 3.41 0.03 0.38", "O 138 (In3) 3.45 -0.30 0.19", "O 144 (Ga2Zn) 3.50 0.55 0.59", "O 101 (Ga2Zn) 3.52 -0.48 -0.50", "O 134 (Ga2Zn) 3.54 0.98 0.53", "Ga 24 (4 O) 3.70 0.30 -0.11", "O 152 (In4) 3.81 0.12 0.12", "O 141 (InGa2) 3.97 0.08 -0.15"]}, "initial-state_shifts_in_r²SCAN_of_the_cell's_95_O": {"mean_change_from_the_perfect_film_of_the_12_within_4_Å_eV": 0.1, "greatest_eV": {"here": 1.1, "at_the_same_sites_in_the_perfect_film": 1.04}, "number_over_+0.8_eV": {"here": 2, "at_the_same_sites_in_the_perfect_film": 4}}, "rough_addition_to_the_shifts_beside_the_defect_if_it_were_alone,_with_no_background_or_free_carriers,_as_a_point_charge_in_the_film's_calculated_static_permittivity_eV": -0.25, "mean_seconds_for_one_hole_on_16_vCPUs,_with_the_last_two_starting_from_r²SCAN's_orbitals": {"the start in PBEsol": 276, "r²SCAN": 461, "LAK": 484, "HSE06": 2437}, "run_times": ["r²SCAN ground state, with core levels and field gradients, in VASP, 2 runs (168 atoms): 765 to 827 s each on 16 vCPUs (AMD EPYC, Intel Xeon).", "single points with a core hole in r²SCAN, then LAK, then HSE06, in VASP, 3 runs (168 atoms): 3,227 to 4,152 s each on 16 vCPUs (AMD EPYC, Intel Xeon).", "LAK ground state, with core levels and field gradients, in VASP (168 atoms): 1,156 s on 16 vCPUs (AMD EPYC).", "HSE06 ground state, with core levels and field gradients, in VASP (168 atoms): 3,650 s on 16 vCPUs (AMD EPYC)."]}